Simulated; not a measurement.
{"formula": "Rh4Zn3Sn", "space_group": "P4/mmm", "property": "orbital make-up of the electronic states", "method": {"name": "r²SCAN, with Löwdin's projections of the states", "program": "our DFT code", "known_error": "In our tests on 61 crystals, our DFT code and VASP agreed within 0.05 eV on a centre and 1 point on a share nine times in ten, but another choice of orbitals often changes a share by 10 to 60% of itself, and typically moves a centre by 0.1 eV, or by 0.3 for an early metal's d and 0.7 for a metal's p."}, "notes": ["Our DFT code projects the states on free atoms' orbitals, made orthogonal by Löwdin's method, and our own script averages over energy, so counts and shares are approximate.", "A shell's centre is the mean energy of the middle 80% of its filled states, over all its element's atoms, and its marks are the means around their 10% and 90% points. Its count includes its share of the bonds, so a formally empty shell has one too.", "In our tests against measurement (in arXiv:1505.05245 and arXiv:2007.11150), r²SCAN put the d states of Zn and Cd 1.6 to 3.2 eV too high.", "Energies are from the Fermi level, and states are counted down to −12 eV, or −17 for Zn 3d, Sn 5s and Sn 5p. A shell may have gaps between its marks, so its centre is a mean and needn't be a level. Weight in a distant band can pull a mark far out, and the centre too.", "Densities of states are of both spins, and are converged to about 5%, except beside narrow peaks and in dips. Those at the Fermi level are averaged over about 0.1 eV, so beside a steep edge they take in its tail.", "The rest of the states lies in shells that aren't named, such as most elements' outer s, or in no orbital, as between the atoms. Most metals' empty p shells aren't projected on, so their neighbours' counts and shares take in part of that weight.", "These states are calculated without spin–orbit coupling, which would split Sn 5p."], "structure": {"cell": {"a": 4.308, "c": 6.068}, "sites": [["Rh", "4i", 0, 0.5, 0.244], ["Zn", "1a", 0, 0, 0], ["Zn", "1b", 0, 0, 0.5], ["Zn", "1c", 0.5, 0.5, 0], ["Sn", "1d", 0.5, 0.5, 0.5]], "relaxed_in": "r²SCAN", "starting_structure": "a calculated one from the Open Quantum Materials Database"}, "values": {"filled_shells": {"Rh 4d": {"electrons_per_atom": 8.7, "centre_eV": -2.27, "lower_mark_eV": -4.9, "upper_mark_eV": -0.8}, "Zn 3d": {"electrons_per_atom": 10.0, "centre_eV": -6.97, "lower_mark_eV": -7.3, "upper_mark_eV": -6.1}, "Sn 5s": {"electrons_per_atom": 1.3, "centre_eV": -8.62, "lower_mark_eV": -10.1, "upper_mark_eV": -3.9}, "Sn 5p": {"electrons_per_atom": 2.8, "centre_eV": -4.39, "lower_mark_eV": -7.1, "upper_mark_eV": -1.5}}, "states_at_the_fermi_level_per_eV_per_atom": 0.3, "mean_states_per_eV_per_atom_in_ranges_from_the_fermi_level": {"−1.5 to 0 eV": 1.04, "−0.3 to 0 eV": 0.34, "0 to 0.3 eV": 0.27, "0 to 1.5 eV": 0.3}, "shares_at_the_fermi_level_percent": {"Rh 4d": 76, "Sn 5p": 6, "Zn 3d": 1, "Sn 5s": 1, "the rest": 15}, "states_at_the_fermi_level_per_eV_per_atom_of_its_element": {"Rh 4d": 0.46, "Zn 3d": 0.012, "Sn 5s": 0.031, "Sn 5p": 0.14}}, "ground_state": {"method": "r²SCAN", "program": "our DFT code", "energy_above_hull_meV_per_atom": 0, "magnetic_order": "none"}, "notes_on_the_results": {"notes": ["Within 1.5 eV of the Fermi level the density of states, per eV and atom and averaged over about 0.1 eV, is highest (1.81) at −1.05 eV. It stays above half of that from −2.38 to −0.63 eV, which reaches beyond those 1.5 eV. Within 1.5 eV of the Fermi level it is lowest (0.15) at +0.45 eV."]}, "run_times": {"this_property": ["Our DFT code, r²SCAN single point with density of states (8 atoms, 384 k-points, 2,475-point k-mesh for the density of states): 42 s on 4 vCPUs (AMD EPYC)."]}}